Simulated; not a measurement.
{"formula": "YSc2Ga", "space_group": "Cmcm", "property": "magnetic ground state among collinear orders", "method": {"name": "r²SCAN", "program": "dft", "known_error": "On metals with no moment on V to Ni or in an f shell in our tests, it told rightly whether a magnet has a net moment or is an antiferromagnet in 4 of 7, gave moments to 7 of 18 that have no magnetic order, and made weak magnets' moments several times too large. Its competing phases and elements may have used any of our builds. Put on one zero, their energies agreed within 0.13 meV per atom in nine of ten, but about one magnetic run in fifty ended in another state."}, "notes": ["The moments are spins alone, and a site's is that within a sphere whose radius is about 0.4 of its atom's shortest bond.", "The polarisation is averaged over about 0.1 eV.", "r²SCAN can give a metal moments that are too large, or that the real one lacks, and can choose the wrong order."], "caution": "Some of these results are doubtful; see the notes after them.", "values": {"magnetic_order": "ferromagnetic", "kind_of_order_is_decided_in_this_method": true, "net_moment_μB_per_formula_unit": 2.19, "magnetisation_T": 0.26, "site_moments_μB": {"Y": 0.27, "Sc": 0.39, "Ga": -0.05}, "spin_polarisation_at_fermi_level_percent": 24, "list_of_orders": [{"order": "parallel spins", "energy_meV_per_magnetic_atom": 0}, {"order": "spins opposed in none of the Sc–Sc pairs at 3.25 Å, all at 3.40 Å and all of the Sc–Y pairs at 3.45 Å (0.3 μB on Sc)", "energy_meV_per_magnetic_atom": 9.3}, {"order": "spins opposed in none of the Sc–Sc pairs at 3.25 Å and all at 3.40 Å (0.1 μB on Y)", "energy_meV_per_magnetic_atom": 10.3}, {"order": "spins opposed in all of the Sc–Sc pairs at 3.25 Å, all at 3.40 Å and none of the Sc–Y pairs at 3.45 Å (0.1 μB on Sc)", "energy_meV_per_magnetic_atom": 23}]}, "structure": {"cell": {"a": 3.648, "b": 11.711, "c": 9.082}, "sites": [["Y", "4c", 0, 0.0527, 0.25], ["Sc", "8f", 0, 0.3591, 0.0455], ["Ga", "4c", 0, 0.757, 0.25]], "relaxed_in": "r²SCAN", "starting_structure": "a calculated one from the Alexandria database"}, "ground_state": {"method": "r²SCAN", "program": "dft", "energy_above_hull_meV_per_atom": 59}, "notes_on_the_results": {"notes": ["By their coarse meshes of k-points, the list's energies can be several meV off.", "The crystal's relaxation moved far from the starting structure.", "This is the lowest state found from 19 collinear starts. The list's distances and energies, per Y or Sc atom, are from rougher runs with fewer k-points, on the structure relaxed from parallel spins. With the two compared states relaxed and with the full k-points, the best other state (spins opposed in none of the Sc–Sc pairs at 3.25 Å and all at 3.40 Å) lies 5.1 meV per Y or Sc atom higher. The list leaves out further states, from +24 up.", "The best other state, which lay at +10.3 meV per Y or Sc atom in the rougher runs, has relaxed into a structure that differs from the ground state's by a strain of up to 1.5% and shifts of up to 0.05 Å. A start with parallel spins that is relaxed from there reaches no clearly lower form."]}}